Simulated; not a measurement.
{"material": "amorphous SiO₂/largely crystalline HfO₂ with an oxide layer of 75% Sm and 25% Ga", "family": "dipole layers between amorphous silica and largely crystalline hafnia", "design": {"dopant": "Sm", "codopant": "Ga", "share": 25}, "added_cations_1e14_per_cm2": {"Ga": 1.81, "Sm": 5.44}, "method": "Learned potentials made this structure. NEP89 quenched the two films, and PET-MAD relaxed them, and then, with every mass set to 25 u, melted the middle of the stack at 5000 K, held it at 3200 K for 4.5 ps, cooled it to 1400 K in 9 ps and then to 100 K, and relaxed it. r²SCAN in our DFT code at 500 eV (PAW, Γ point, dipole correction) then relaxed it for up to 12 steps, towards 0.12 eV/Å. Atoms tagged 0 stayed where the potentials put them, and those tagged 2 moved as one body. The undoped stacks' and crystalline oxides' values were calculated beforehand in our DFT code, with the same PAW files. A threshold shift is the vacuum step of a blank, which is the same stack with a layer of HfO₂, less this stack's. The learned potential is poor for open 4f shells, so it melted Y in place of Sm, and only the DFT relaxation tells the two apart. There Sm is trivalent, with its 4f electrons held in the core, so their levels are left out of the gap.", "check_against_measurements": "This method missed its check: for six elements, differences between mean shifts were 0.32 V off, where 0.25 was allowed and predicting no change gives 0.44. That supports a large change's direction, and not its size. The other quantities are unchecked. No measured shift was compared for Ga. No measured shift was compared for Sm.", "limits": "There is no silicon channel, gate metal or fixed charge, and the layer was put at the interface by hand. The potentials have no explicit long-range electrostatics. PET-MAD's energies favour large dipoles more than r²SCAN's do, so it probably exaggerates differences between layers. The slab's free faces can set its gap. The melt's height is fixed by an assumed volume for each oxide, which the added thickness mostly repeats.", "note": "This is one small glass. Its step scatters from glass to glass by 0.6 to 1.2 V, depending on the layer, so only the mean of many is a prediction. A state's shares are as our DFT code divides it among the atoms, and another division would give other shares.", "caution": "Some of these results are doubtful; see the notes after them.", "zero_of_the_shifts": "The blank only adds HfO₂ to HfO₂, which should shift nothing, yet its vacuum step lies 0.26 ± 0.05 V from that of the stack with no layer, for an unknown cause. So the zero of these shifts is unsure by about that much, and those from the blank were mostly more negative than the measured ones.", "threshold_shift_of_all_cells_V": {"mean": -0.354, "standard_error": 0.072, "cells": 126, "mean_from_the_stack_with_no_layer": -0.102}, "r2SCAN": {"vacuum_step_hafnia_less_silica_eV": -2.351, "slab_gap_eV": 3.495, "highest_filled_state_shares": {"O": 0.95, "Si": 0.04, "Hf": 0.0, "Sm": 0.0, "Ga": 0.0}, "lowest_empty_state_shares": {"O": 0.39, "Si": 0.0, "Hf": 0.61, "Sm": 0.0, "Ga": 0.0}, "threshold_shift_V": 0.456, "largest_force_left_eV_per_angstrom": 0.057, "dopants": {"Ga": {"effective_coordination_number": 3.96, "oxygen_bond_angstrom": 1.847, "share_of_its_oxygens_on_Si": 0.33, "share_of_its_oxygens_on_Hf": 0.33}, "Sm": {"effective_coordination_number": 5.37, "oxygen_bond_angstrom": 2.341, "share_of_its_oxygens_on_Si": 0.28, "share_of_its_oxygens_on_Hf": 0.64}}, "Si_O_Si_bridges": 45, "oxygens_on_one_Si": 7, "O_O_bonds": 0}, "structure_from_the_learned_potentials": {"cell_angstrom": [10.5, 10.5, 29.0], "elements": "O O O O Si Si O Si Si Si Si O O Si O O O O Si O O O Si O O O Si Si O Si Si Si Si O O O O Si O O O Si O Si O O O O Si O O O O O O Si Si O Si O O O O O Si O O O O Si O O Hf O O O O O O O O O O O O O O Hf O Hf O Hf O O Hf O O O O O Hf Hf O Hf O O O O O Hf O Hf Hf Hf O Hf O Hf O Hf O O O O O O Hf Hf Hf O Hf O O O Hf Hf Hf O O O O Hf Hf O Sm Sm O O Sm O O O Sm Sm O Ga O O O Ga O Sm O O", "tags": "11100110101111110100100100100100010101110111101110000011010011101010010111211112112221122211221212112121222222211222121212121112221211212112111211111111111111111111", "positions_angstrom": [[1.508, 4.303, 11.081], [10.032, 7.236, 14.374], [0.063, 5.247, 13.151], [1.158, 9.436, 7.19], [10.282, 9.322, 7.996], [7.458, 6.176, 12.059], [2.935, 0.445, 12.557], [3.871, 9.848, 6.504], [0.597, 3.937, 12.369], [7.702, 5.45, 6.456], [3.724, 0.272, 9.382], [3.749, 6.987, 10.657], [1.162, 6.74, 10.036], [9.094, 0.274, 15.057], [2.105, 9.032, 10.954], [9.792, 3.119, 11.888], [6.388, 6.367, 6.257], [0.332, 0.45, 11.637], [8.786, 3.986, 8.849], [4.925, 8.612, 6.334], [10.212, 4.604, 9.226], [4.45, 1.598, 8.826], [5.206, 7.167, 7.017], [8.229, 10.276, 11.265], [5.641, 7.363, 8.582], [8.546, 9.056, 5.416], [2.215, 7.43, 11.092], [4.771, 2.083, 7.313], [7.656, 3.997, 5.722], [1.136, 5.152, 9.731], [1.164, 9.407, 5.578], [3.706, 4.853, 7.913], [9.131, 0.048, 5.819], [4.762, 5.021, 9.169], [3.899, 6.18, 6.977], [7.957, 3.379, 10.084], [9.299, 10.493, 7.449], [8.207, 3.278, 11.672], [5.801, 0.183, 12.673], [6.894, 6.804, 13.448], [9.624, 7.906, 7.536], [9.778, 9.741, 11.161], [1.55, 7.032, 12.515], [7.392, 0.417, 12.515], [4.487, 10.037, 10.633], [0.422, 7.996, 5.17], [2.328, 0.866, 9.982], [6.372, 6.44, 10.879], [5.116, 6.473, 9.869], [3.931, 3.467, 7.081], [6.352, 2.299, 7.18], [4.395, 0.877, 6.27], [0.125, 0.099, 5.113], [2.744, 9.601, 5.32], [8.08, 10.369, 13.856], [1.865, 0.09, 11.317], [9.46, 7.758, 5.9], [10.128, 8.608, 12.205], [7.792, 2.586, 6.527], [8.871, 6.288, 5.68], [7.526, 4.562, 12.336], [7.501, 2.037, 12.426], [8.991, 6.573, 11.769], [8.246, 1.367, 5.537], [4.379, 9.998, 12.299], [8.867, 2.793, 7.738], [1.305, 3.152, 13.599], [2.251, 5.004, 8.611], [7.91, 5.144, 8.061], [10.319, 7.025, 12.771], [3.472, 9.816, 8.092], [10.192, 9.437, 9.608], [1.916, 2.38, 18.3], [5.711, 5.929, 19.877], [1.464, 9.523, 23.884], [6.226, 6.128, 16.321], [8.543, 4.596, 15.312], [0.453, 5.8, 19.424], [5.382, 9.604, 16.034], [6.706, 6.025, 23.887], [3.149, 9.598, 20.142], [5.664, 4.185, 18.075], [1.778, 7.773, 22.068], [9.521, 9.528, 23.835], [9.518, 6.032, 23.842], [5.978, 0.744, 18.291], [0.922, 0.498, 18.652], [5.559, 0.775, 23.456], [4.308, 4.282, 21.874], [8.15, 6.028, 22.365], [6.083, 4.039, 14.554], [4.738, 7.787, 19.802], [4.308, 0.775, 21.869], [7.034, 4.277, 22.071], [6.979, 6.03, 18.223], [7.033, 0.776, 22.071], [3.168, 6.013, 20.136], [4.264, 6.035, 23.832], [8.42, 6.06, 20.236], [8.513, 1.1, 18.249], [5.562, 4.277, 23.459], [4.656, 0.715, 19.862], [7.032, 7.777, 22.074], [4.404, 4.276, 19.761], [1.781, 0.775, 22.067], [9.56, 0.777, 21.881], [9.52, 2.526, 23.836], [6.707, 9.527, 23.887], [1.779, 4.279, 22.062], [2.896, 9.524, 22.351], [4.265, 9.528, 23.824], [9.745, 0.949, 19.722], [2.288, 9.52, 18.227], [0.316, 0.775, 23.462], [9.56, 4.279, 21.882], [5.558, 7.776, 23.46], [8.42, 2.563, 20.278], [0.316, 4.276, 23.463], [2.969, 4.217, 18.16], [0.314, 7.774, 23.466], [6.106, 7.832, 18.319], [1.462, 6.022, 23.885], [8.934, 9.501, 19.965], [1.463, 2.529, 23.878], [6.529, 2.254, 16.462], [3.126, 2.478, 20.158], [7.08, 2.572, 18.534], [2.899, 6.026, 22.354], [8.148, 9.527, 22.363], [4.266, 2.527, 23.823], [9.6, 4.361, 19.79], [6.707, 2.526, 23.883], [5.734, 9.548, 20.168], [3.768, 2.109, 15.509], [8.15, 2.526, 22.362], [9.768, 7.558, 19.652], [2.898, 2.528, 22.349], [5.69, 2.555, 20.029], [0.369, 2.812, 19.481], [9.561, 7.774, 21.881], [2.283, 9.24, 16.206], [2.167, 6.172, 18.04], [4.995, 0.914, 16.499], [4.308, 7.775, 21.871], [4.048, 8.057, 15.356], [1.802, 1.402, 14.712], [1.189, 2.744, 16.482], [8.716, 9.736, 16.272], [4.581, 4.308, 16.125], [8.988, 1.896, 15.17], [0.801, 8.207, 18.455], [0.167, 10.417, 14.852], [7.44, 9.505, 18.068], [0.186, 4.608, 15.305], [0.701, 6.148, 16.703], [7.094, 5.634, 14.784], [8.657, 7.431, 18.004], [3.445, 7.8, 18.2], [3.322, 6.065, 16.176], [7.547, 3.008, 15.097], [4.129, 8.749, 13.261], [0.002, 8.306, 16.076], [3.462, 0.842, 18.002], [8.294, 4.275, 18.257]]}, "structure_after_r2SCAN": {"cell_angstrom": [10.5, 10.5, 29.0], "elements": "O O O O Si Si O Si Si Si Si O O Si O O O O Si O O O Si O O O Si Si O Si Si Si Si O O O O Si O O O Si O Si O O O O Si O O O O O O Si Si O Si O O O O O Si O O O O Si O O Hf O O O O O O O O O O O O O O Hf O Hf O Hf O O Hf O O O O O Hf Hf O Hf O O O O O Hf O Hf Hf Hf O Hf O Hf O Hf O O O O O O Hf Hf Hf O Hf O O O Hf Hf Hf O O O O Hf Hf O Sm Sm O O Sm O O O Sm Sm O Ga O O O Ga O Sm O O", "tags": "11100110101111110100100100100100010101110111101110000011010011101010010111211112112221122211221212112121222222211222121212121112221211212112111211111111111111111111", "positions_angstrom": [[1.547, 4.282, 11.033], [10.087, 7.162, 14.342], [0.003, 5.263, 12.982], [1.158, 9.436, 7.19], [10.282, 9.322, 7.996], [7.534, 6.231, 11.986], [2.982, 0.437, 12.525], [3.871, 9.848, 6.504], [0.61, 3.935, 12.299], [7.702, 5.45, 6.456], [3.74, 0.267, 9.368], [3.776, 6.962, 10.663], [1.168, 6.739, 10.034], [9.102, 0.464, 14.974], [2.137, 9.014, 10.952], [9.83, 3.062, 11.837], [6.388, 6.367, 6.257], [0.376, 0.452, 11.633], [8.786, 3.986, 8.849], [4.925, 8.612, 6.334], [10.205, 4.608, 9.233], [4.45, 1.598, 8.826], [5.206, 7.167, 7.017], [8.265, 10.32, 11.252], [5.641, 7.363, 8.582], [8.546, 9.056, 5.416], [2.244, 7.412, 11.073], [4.771, 2.083, 7.313], [7.656, 3.997, 5.722], [1.136, 5.152, 9.715], [1.164, 9.407, 5.578], [3.706, 4.853, 7.913], [9.131, 0.048, 5.819], [4.771, 5.007, 9.158], [3.899, 6.18, 6.977], [7.946, 3.41, 10.085], [9.299, 10.493, 7.449], [8.25, 3.314, 11.658], [5.823, 0.251, 12.605], [7.007, 6.95, 13.344], [9.624, 7.906, 7.536], [9.807, 9.759, 11.161], [1.574, 7.034, 12.498], [7.408, 0.487, 12.467], [4.514, 10.013, 10.603], [0.422, 7.996, 5.17], [2.346, 0.849, 9.972], [6.399, 6.389, 10.844], [5.132, 6.453, 9.852], [3.931, 3.467, 7.081], [6.352, 2.299, 7.18], [4.395, 0.877, 6.27], [0.125, 0.099, 5.113], [2.744, 9.601, 5.32], [8.069, 10.472, 13.833], [1.896, 0.07, 11.3], [9.46, 7.758, 5.9], [10.154, 8.657, 12.252], [7.792, 2.586, 6.527], [8.871, 6.288, 5.68], [7.675, 4.635, 12.355], [7.492, 2.108, 12.406], [9.035, 6.676, 11.631], [8.246, 1.367, 5.537], [4.427, 10.013, 12.262], [8.867, 2.793, 7.738], [1.359, 3.25, 13.55], [2.251, 5.004, 8.611], [7.91, 5.144, 8.061], [10.342, 7.037, 12.702], [3.472, 9.816, 8.092], [10.213, 9.428, 9.615], [1.946, 2.659, 18.309], [5.756, 6.212, 19.853], [1.513, 9.844, 23.88], [6.186, 6.469, 16.197], [8.517, 4.797, 15.36], [0.48, 6.138, 19.484], [5.62, 9.909, 16.146], [6.756, 6.345, 23.883], [3.171, 9.905, 20.133], [5.686, 4.485, 18.026], [1.828, 8.093, 22.063], [9.571, 9.848, 23.83], [9.567, 6.352, 23.838], [5.999, 1.128, 18.334], [0.955, 0.794, 18.688], [5.608, 1.096, 23.452], [4.358, 4.603, 21.87], [8.2, 6.349, 22.361], [6.113, 4.254, 14.48], [4.739, 8.067, 19.781], [4.358, 1.096, 21.865], [7.083, 4.598, 22.067], [6.965, 6.308, 18.146], [7.082, 1.097, 22.067], [3.218, 6.339, 20.15], [4.314, 6.356, 23.828], [8.451, 6.385, 20.248], [8.56, 1.445, 18.22], [5.612, 4.597, 23.455], [4.667, 1.033, 19.863], [7.082, 8.097, 22.07], [4.452, 4.576, 19.755], [1.831, 1.096, 22.063], [9.61, 1.097, 21.877], [9.57, 2.847, 23.832], [6.756, 9.847, 23.883], [1.828, 4.599, 22.057], [2.946, 9.845, 22.347], [4.315, 9.848, 23.82], [9.765, 1.271, 19.7], [2.307, 9.823, 18.202], [0.365, 1.095, 23.458], [9.609, 4.599, 21.878], [5.607, 8.096, 23.456], [8.442, 2.888, 20.274], [0.366, 4.596, 23.459], [2.983, 4.5, 18.21], [0.363, 8.094, 23.461], [6.039, 8.061, 18.24], [1.512, 6.342, 23.881], [8.976, 9.817, 19.968], [1.512, 2.849, 23.874], [6.58, 2.522, 16.444], [3.16, 2.769, 20.176], [7.12, 2.905, 18.535], [2.948, 6.347, 22.35], [8.198, 9.847, 22.359], [4.315, 2.848, 23.819], [9.626, 4.693, 19.792], [6.756, 2.847, 23.879], [5.744, 9.831, 20.097], [3.895, 2.288, 15.41], [8.2, 2.847, 22.358], [9.773, 7.875, 19.629], [2.947, 2.848, 22.345], [5.722, 2.9, 20.045], [0.37, 3.142, 19.425], [9.61, 8.094, 21.877], [2.407, 9.652, 16.186], [2.164, 6.439, 18.062], [5.06, 1.187, 16.524], [4.357, 8.095, 21.867], [4.306, 8.215, 15.464], [1.902, 1.44, 14.667], [1.338, 2.947, 16.465], [8.76, 9.989, 16.241], [4.522, 4.497, 16.033], [9.002, 2.084, 15.047], [0.806, 8.516, 18.412], [0.148, 10.538, 14.74], [7.404, 9.799, 18.019], [0.222, 4.826, 15.237], [0.67, 6.328, 16.798], [7.122, 5.838, 14.729], [8.656, 7.688, 17.987], [3.441, 8.095, 18.175], [3.243, 6.31, 16.2], [7.57, 3.214, 15.033], [4.236, 8.797, 13.279], [0.018, 8.487, 16.01], [3.499, 1.153, 18.009], [8.317, 4.611, 18.267]]}, "notes_on_the_results": {"known_limit": "Where our DFT code holds a lanthanide's 4f shell in the core, it uses pslibrary's PAW files with an added f projector. That projector was set by agreement with VASP, so a repeat in VASP isn't wholly independent. "}, "run_times": ["melt and quench of 2 cells with the learned potential PET-MAD, 64 runs (164 atoms): 3,313 to 5,301 s each on 4 vCPUs (AMD EPYC, Intel Xeon).", "r²SCAN relaxation in our DFT code, 128 runs (164 atoms): 157 to 1,051 s each on 16 vCPUs (AMD EPYC, Intel Xeon).", "HSE06 single point in our DFT code, 4 runs (164 atoms): 526 to 1,251 s each on 16 vCPUs (AMD EPYC, Intel Xeon)."]}